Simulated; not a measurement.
{"formula": "CuSeF", "space_group": "P2/m", "property": "phonon spectrum", "method": {"name": "harmonic phonons by finite displacements in r²SCAN", "program": "Our DFT code for the forces and phonopy 4.13 for the interpolation, with our own scripts for the force constants and sums", "known_error": "In our tests of r²SCAN, 11 of 136 crystals with a measured structure had an imaginary mode, and in 7 crystals whose lowest mode was at 20i to 73i cm⁻¹, VASP's lay within 9 cm⁻¹ of it."}, "notes": ["The force constants are from frozen waves at 8 distinct wavevectors, on a superlattice that is at least 6 Å across.", "Its magnetic state has less symmetry than its space group, as has any distortion that comes with it, which can split modes, and where it makes two kinds of one named point, the softer is listed.", "The electrons are smeared by 0.15 eV, which weakens any anomaly that comes from the Fermi surface.", "The zone's boundary is listed only where a wave doubles the cell.", "The k-points can move a metal's low modes far: in our tests a denser mesh raised one by half in one metal, and made a large imaginary one real in another.", "The spectrum is that of this magnetic state, and weak moments that the real metal lacks could hide an instability.", "The dispersion's lines are in the reciprocal axes of the conventional cell, and run from Γ up to the wave that doubles the primitive cell. A point with * is interpolated, which is least sure for the lowest branches, and can make a real mode imaginary. On a superlattice under 10 Å across, a low mode with * can be off by half or more, as one was in our test of HfVGe. The moments make some equivalent directions unlike. Each line is only one of those, and its indices don't say which.", "A negative frequency is an imaginary one.", "Wavevectors q are in the reciprocal axes of the conventional cell.", "The remaining notes are on the crystal's structure and ground state.", "Without a U, r²SCAN can turn an insulating oxide or halide with moments into a metal."], "caution": "Some of these results are doubtful; see the notes after them.", "values": {"has_imaginary_modes": true, "most_imaginary_frequency_cm-1": -201, "most_imaginary_at": "Γ", "highest_frequency_cm-1": 393, "optical_frequencies_at_gamma_cm-1": [-201, 74, 103, 118, 136, 146, 148, 166, 179, 189, 204, 208, 286, 311, 345], "frequencies_at_zone_boundary_cm-1": {"q = (1/2, 0, 0)": [-195, 44, 46, 69, 91, 92, 97, 131, 138, 160, 175, 176, 194, 198, 200, 244, 299, 388], "q = (0, 0, 1/2)": [-189, 46, 55, 68, 84, 108, 122, 139, 142, 149, 156, 166, 185, 201, 214, 226, 314, 385], "q = (1/2, 0, 1/2)": [-176, 58, 65, 73, 81, 82, 101, 128, 134, 160, 164, 191, 196, 197, 200, 296, 308, 343], "q = (0, 1/2, 1/2)": [-37, 68, 77, 86, 94, 95, 117, 139, 150, 171, 174, 201, 202, 205, 207, 228, 299, 393], "q = (1/2, 1/2, 1/2)": [52, 77, 85, 100, 113, 121, 137, 138, 141, 160, 189, 190, 191, 208, 216, 300, 313, 317], "q = (1/2, 1/2, 0)": [57, 59, 79, 82, 103, 124, 144, 147, 157, 162, 171, 183, 199, 201, 216, 219, 297, 393], "q = (0, 1/2, 0)": [60, 71, 81, 109, 110, 111, 122, 158, 159, 172, 177, 178, 197, 204, 210, 302, 315, 318]}, "dispersion_cm-1": {"(ζ, 0, 0)": {"ζ = 0": [-201, 0, 0, 0, 74, 103, 118, 136, 146, 148, 166, 179, 189, 204, 208, 286, 311, 345], "ζ = 1/8*": [-200, 17, 18, 39, 72, 101, 113, 135, 148, 149, 166, 179, 189, 203, 207, 278, 308, 354], "ζ = 1/4*": [-198, 32, 33, 67, 70, 98, 105, 130, 148, 155, 166, 180, 187, 201, 205, 263, 304, 371], "ζ = 3/8*": [-196, 41, 43, 67, 86, 97, 98, 128, 144, 158, 170, 180, 187, 199, 204, 250, 301, 383], "ζ = 1/2": [-195, 44, 46, 69, 91, 92, 97, 131, 138, 160, 175, 176, 194, 198, 200, 244, 299, 388]}, "(0, ζ, 0)": {"ζ = 0": [-201, 0, 0, 0, 74, 103, 118, 136, 146, 148, 166, 179, 189, 204, 208, 286, 311, 345], "ζ = 1/8*": [-169, 19, 23, 38, 88, 94, 121, 138, 142, 159, 164, 176, 188, 204, 204, 288, 311, 341], "ζ = 1/4*": [-41, 38, 58, 69, 87, 114, 120, 137, 150, 161, 171, 172, 187, 193, 204, 295, 312, 331], "ζ = 3/8*": [53, 61, 78, 93, 113, 119, 134, 151, 160, 172, 174, 175, 188, 192, 205, 300, 314, 322], "ζ = 1/2": [60, 71, 81, 109, 110, 111, 122, 158, 159, 172, 177, 178, 197, 204, 210, 302, 315, 318]}, "(0, 0, ζ)": {"ζ = 0": [-201, 0, 0, 0, 74, 103, 118, 136, 146, 148, 166, 179, 189, 204, 208, 286, 311, 345], "ζ = 1/8*": [-200, 16, 18, 36, 73, 102, 119, 136, 145, 146, 166, 178, 189, 203, 208, 274, 311, 354], "ζ = 1/4*": [-195, 31, 35, 69, 72, 98, 120, 135, 141, 147, 164, 175, 189, 202, 209, 253, 312, 370], "ζ = 3/8*": [-191, 42, 48, 69, 89, 97, 122, 136, 141, 149, 159, 170, 187, 201, 212, 234, 313, 381], "ζ = 1/2": [-189, 46, 55, 68, 84, 108, 122, 139, 142, 149, 156, 166, 185, 201, 214, 226, 314, 385]}}, "density_of_states": {"bin_width_cm-1": 20, "percent_of_modes": [0, 2, 6, 8, 8, 8, 7, 12, 9, 11, 9, 2, 1, 1, 2, 5, 1, 1, 2, 2], "percent_imaginary": 2.9}, "mean_frequency_cm-1": null, "zero_point_energy_meV_per_atom": null, "vibrational_entropy_J_per_K_mol_atoms": null, "isochoric_heat_capacity_J_per_K_mol_atoms": null}, "structure": {"cell": {"a": 4.981, "b": 3.397, "c": 5.677, "beta": 104.9}, "sites": [["Cu", "1a", 0, 0, 0], ["Cu", "1h", 0.5, 0.5, 0.5], ["Se", "2m", 0.2024, 0, 0.6503], ["F", "2n", 0.2501, 0.5, 0.1606]], "relaxed_in": "r²SCAN", "starting_structure": "a calculated one from the Open Quantum Materials Database"}, "ground_state": {"method": "r²SCAN", "program": "our DFT code", "energy_above_hull_meV_per_atom": 91, "magnetic_order": "antiferromagnetic", "kind_of_order_is_decided_in_this_method": false}, "notes_on_the_results": {"notes": ["The imaginary modes weren't calculated again with more k-points, although too few can make one where the bands are steep.", "There are imaginary modes at 5 of the 8 wavevectors that were calculated. The lowest calculated mode is 201i cm⁻¹ at Γ. It has 100% of its kinetic energy on F, and moves the atoms mostly along b. F moves furthest. So in r²SCAN the crystal would distort at 0 K, but that functional can invent such a mode in a magnetic metal. In our test it gave a stable ferromagnet (hcp Co) a mode of about 250i cm⁻¹ in two codes, where PBEsol has a real one at 266 cm⁻¹.", "The sums over the modes don't count as values, since they need every mode to be real. With every imaginary mode, which is 2.9% of all, taken as a real one of the same size, the sums over the zone give a mean frequency of 163 cm⁻¹, a zero-point energy of 30.3 meV per atom, and at 298 K an entropy of 35.3 and a heat capacity of 23.4 J/(K·mol of atoms).", "The forces are those of its calculated antiferromagnetic order at 0 K.", "The remaining notes are on the crystal's structure and ground state.", "Another structure of this formula, one from Alexandria in space group C2/m, lies 13 meV per atom below the crystal.", "The magnetic order is undecided, since the lowest states are too close to rank with confidence. DFT often gives a metal weak moments that the real one lacks, so this one's may not be real."]}, "run_times": {"this_property": ["Our DFT code, r²SCAN single point, 97 runs (spin-polarised): from 66 s (12 atoms, 480 k-points) to 16 min (24 atoms, 240 k-points) on 16 vCPUs (AMD EPYC), summing to 6.3 h.", "phonopy, phonon spectrum and thermal properties from given force constants (6 atoms): 2 s on 4 vCPUs (Intel Xeon).", "phonopy, phonon density of states from given force constants (6 atoms): 2 s on 4 vCPUs (Intel Xeon).", "phonopy, phonon dispersion from given force constants (6 atoms): 1 s on 4 vCPUs (Intel Xeon).", "Together these used 102 vCPU-hours."]}}